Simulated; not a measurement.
{"formula": "BiNbO4", "space_group": "Pnna", "property": "the electronic and static permittivities, Born charges and optical vibrations at Γ", "method": {"name": "the dielectric response, starting from the crystal as relaxed in BLYP", "program": "our DFT code", "run_in": "BLYP", "as_run": ["Our DFT code calculated the response to a field and the vibrations at Γ by perturbation theory in BLYP, for the relaxed crystal."], "by_quantity": ["birefringence: BLYP, of the electrons alone, at long wavelengths; in size", "refractive index: BLYP, of the electrons alone, at long wavelengths"], "in_general": "Perturbation theory gives the electronic permittivity and, except in most magnets, the Born charges. Where it can't take the ground state's functional, another stands in. Harmonic vibrations give the ions' part. Against measurements, r²SCAN's electronic permittivity was typically 5% off (HSE06's 2%), at worst 31% high or 66% low, and the top frequency 3%. Across 120 crystals, r²SCAN's static permittivity was typically 4% off below 20, and 21% above. Our DFT code gives the electrons' response and force constants. A repeat uses VASP. Our own scripts take slopes where runs give only forces or Berry phases, impose symmetry and sum rules, find the modes, and apply Gonze and Lee's formulas."}, "notes": ["Our DFT code calculated the response to a field and the vibrations at Γ by perturbation theory in BLYP, for the relaxed crystal."], "values": {"electronic_permittivity": 5.66, "static_permittivity": 42.2, "refractive_index": 2.378, "birefringence": 0.094, "lowest_optical_vibration_at_Γ_in_cm⁻¹": 29, "highest_vibration_at_Γ_without_the_longitudinal_shift_in_cm⁻¹": 831, "highest_vibration_at_Γ_with_the_longitudinal_shift_in_cm⁻¹": 831}, "structure": {"cell": {"a": 5.899, "b": 11.973, "c": 5.148}, "sites": [["Bi", "4c", 0.25, 0, 0.2069], ["Nb", "4d", 0.6481, 0.25, 0.25], ["O", "8e", 0.0804, 0.0986, 0.9081], ["O", "8e", 0.1525, 0.6973, 0.0017]], "relaxed_in": "BLYP", "starting_structure": "a measured one from the Crystallography Open Database"}, "notes_on_the_results": {"notes": ["Electronic permittivity ε∞, with the ions held: 5.46 along a, 5.90 along b and 5.61 along c, with a mean of 5.66. Well below the gap and above the vibrations, the mean gives a refractive index of 2.378, and the birefringence is 0.094.", "Born charges in e, as means over directions: Bi +4.33 (principal values +3.69, +4.28 and +5.03), Nb +6.89 (principal values +6.05, +7.03 and +7.58), O1 −2.82 (principal values −4.72, −2.80 and −0.95), O2 −2.79 (principal values −5.29, −1.93 and −1.15).", "Static permittivity, with the ions free and the cell held: 20.5 along a, 82.5 along b and 23.6 along c, with a mean of 42.2. Of the 36.6 that the ions add to the mean, 9.49 comes from the vibration at 97 cm⁻¹ (kinetic energy 61% O, 28% Bi and 11% Nb), 7.44 from that at 39 cm⁻¹ (80% Bi and 19% O) and 4.52 from that at 118 cm⁻¹ (75% O and 20% Bi). The polar vibrations' mean frequency, weighted by what each adds and taken over inverse squares, is 74 cm⁻¹.", "Optical vibrations at Γ, without the longitudinal shift, run from 29 to 831 cm⁻¹, and number 69. The lowest one's kinetic energy is 75% Bi, 13% O and 12% Nb, and the highest one's 96% O. With the field that a long polar wave brings, the polar vibrations reach 748 cm⁻¹ at most, so the highest frequency is still the 831 of one that isn't polar."]}, "run_times": {"this_calculation": ["Our DFT code, BLYP DFPT Γ-point phonons, permittivity and Born charges with their ground state (24 atoms, 24 k-points, 24-point k-mesh for the density and further k-points of its own for the field's response): 30 s on 16 vCPUs (AMD EPYC).", "Our DFT code, BLYP DFPT Γ-point phonons with their ground state (24 atoms, 108 k-points): 2.0 min on 16 vCPUs (Intel Xeon).", "Together these used 40 vCPU-minutes."]}}